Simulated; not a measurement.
{"formula": "La4Ni2Ag", "space_group": "Cmcm", "property": "electric field gradients and quadrupole couplings", "method": {"name": "r²SCAN", "program": "our DFT code", "known_error": "In our tests on 74 crystals, 83 quadrupole couplings of various elements lay typically 10% from the measured ones, and within 25% four times in five, though small ones can be far off."}, "notes": ["The gradients are for atoms at rest. Vzz is the tensor's principal value of largest size. A coupling is the size of eQVzz/h, for the isotope's tabulated quadrupole moment Q (Stone, IAEA, INDC(NDS)-0833, 2021). A site's number counts its element's sites in the structure's order.", "The gradient at Ni is less sure than the known error says. In our repeats of gradients over 0.3 × 10²¹ V/m² that passed our other checks, our DFT code's and VASP's sizes differed by over a quarter at 17 of 48 sites of Ni and 12 of 44 of Ir, against 4% of all others."], "caution": "Some of these results are doubtful; see the notes after them.", "structure": {"cell": {"a": 4.557, "b": 12.648, "c": 13.692}, "sites": [["La", "4a", 0, 0, 0], ["La", "4c", 0, 0.4372, 0.25], ["La", "8f", 0, 0.2687, 0.6099], ["Ni", "8f", 0, 0.3756, 0.0576], ["Ag", "4c", 0, 0.1208, 0.25]], "relaxed_in": "r²SCAN", "starting_structure": "a calculated one from the Alexandria database"}, "values": {"sites": {"La1": {"Vzz_1e21_V_per_m2": -10.9, "asymmetry": 0.63, "Vzz_axis": "along a", "isotope": "139La", "quadrupole_coupling_size_MHz": 54.4, "highest_NQR_line_MHz": 11.2}, "La2": {"Vzz_1e21_V_per_m2": -3.13, "asymmetry": 0.72, "Vzz_axis": "along a", "isotope": "139La", "quadrupole_coupling_size_MHz": 15.6, "highest_NQR_line_MHz": 3.15}, "La3": {"Vzz_1e21_V_per_m2": 11.2, "asymmetry": 0.97, "isotope": "139La", "quadrupole_coupling_size_MHz": 55.9, "highest_NQR_line_MHz": 10.7}, "Ni": {"Vzz_1e21_V_per_m2": 6.58, "asymmetry": 0.16, "isotope": "61Ni", "quadrupole_coupling_size_MHz": 25.8, "highest_NQR_line_MHz": 12.9}, "Ag": {"Vzz_1e21_V_per_m2": -1.22, "asymmetry": 0.42}}}, "ground_state": {"method": "r²SCAN", "program": "our DFT code", "energy_above_hull_meV_per_atom": 70, "magnetic_order": "none"}, "notes_on_the_results": {"notes": ["At Ni and Ag, a coarser mesh of k-points may change the gradient by up to a quarter, or by 0.04 × 10²¹ V/m² where it is small.", "Where the asymmetry is near 1, Vzz's sign and axis say little."]}, "run_times": {"this_property": ["Our DFT code, r²SCAN single point with electric field gradients, 2 runs (14 atoms): 28 s (288 k-points) and 54 s (450 k-points) on 16 vCPUs (Intel Xeon)."]}}